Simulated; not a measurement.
{"formula": "CuInO2", "space_group": "P6_3/mmc", "property": "point defect", "of": {"defect": "C on O's site"}, "method": {"name": "HSE06 supercell at one k-point, with the atoms held where r²SCAN left them after a search in PBEsol, and corrected for its size", "program": "VASP 6.6.1, with our DFT code for the band gap and the permittivities, and pydefect 0.10.1 for the correction"}, "notes": ["Charges from +2 to −2 were calculated, in a supercell of 72 atoms whose images lie 9.9 Å apart. There, at one mean-value k-point, away from Γ, VASP relaxed 18 defect structures with PBEsol, and then, with r²SCAN, the best at each charge that the defect held. A relaxation stops, often at its first step in the second functional, once it is predicted to gain under 4 meV more in the first or 8 meV in the second, and that gain is counted. One that runs out of steps may have up to 50 meV left. The size correction (after Kumagai and Oba) uses a static permittivity of 6.7 to 9.0 by axis.", "Each charge's spin was chosen at a k-point that splits degenerate levels, and in PBEsol unless another came close there, so a higher one may be the true one. Only the nearest neighbours are listed, so longer bonds may be left out.", "The remaining notes are on the crystal's structure and ground state.", "r²SCAN binds monovalent Cu in oxides too weakly against divalent Cu and the metal, by about 0.1 eV for each Cu atom in our test against measurement. So it makes Cu₂O unstable against CuO and Cu, though the real one is stable.", "r²SCAN puts Cu's and Ag's filled d levels too high, so such a compound's gap is typically 0.8 to 1.5 eV too narrow, and can close."], "structure": {"cell": {"a": 3.307, "c": 11.545}, "sites": [["Cu", "2c", "1/3", "2/3", 0.25], ["In", "2a", 0, 0, 0], ["O", "4f", "1/3", "2/3", 0.0916]], "relaxed_in": "r²SCAN", "starting_structure": "a calculated one from the Open Quantum Materials Database"}, "values": {"host_band_gap_eV": 1.68, "stable_charges": [0, -1], "transition_levels": [{"charges": "0/-1", "above_valence_band_eV": 1.09, "below_conduction_band_eV": 0.6}]}, "ground_state": {"method": "r²SCAN", "program": "our DFT code", "energy_above_hull_meV_per_atom": 21, "magnetic_order": "none"}, "notes_on_the_results": {"notes": ["VASP then ran HSE06 on three of the defect's structures and on the perfect cell, with the atoms held. Those are the states that were stable in r²SCAN or might become so, and the hybrid hasn't tested any other charge. The valence-band top is the perfect cell's highest level, moved by r²SCAN's step from its k-point to the true top, and the gap of 1.7 eV is HSE06's by our DFT code.", "As the Fermi level rises through the gap, the defect's charge goes from 0 to −1. (0/−1) lies 1.09 eV above the valence-band top and 0.60 eV below the conduction-band bottom. No positive state was found to be stable in the gap.", "Counting from the valence-band top, the study from r²SCAN's energies, in the same gap, has (0/−1) at 1.28 eV.", "At a charge of −1, with one unpaired electron and 54% of the atoms' spin on one C and one Cu, it has 1 Cu at 1.77 Å and 3 In at 2.16 to 2.24 Å, where O had 1 Cu at 1.83 Å and 3 In at 2.18 Å. At a charge of 0, with two unpaired electrons and 55% of the atoms' spin on one C and one Cu, it has 1 Cu at 1.76 Å and 3 In at 2.27 Å, where O had 1 Cu at 1.83 Å and 3 In at 2.18 Å."], "on_the_method": {"known_error": "Only two deep acceptors' levels were checked, which were 0.06 and 0.13 eV deeper than measured."}}, "run_times": {"this_property": ["Our DFT code, r²SCAN single point (8 atoms, 98 k-points): 5 s on 4 vCPUs (AMD EPYC).", "Our DFT code, HSE06 single point with band energies (8 atoms, 192 k-points, bands at 2 k-points): 37 s on 16 vCPUs (AMD EPYC).", "Our DFT code, r²SCAN single point with band energies (8 atoms, 243 k-points, bands at 4 k-points): 5 s on 4 vCPUs (AMD EPYC).", "Our DFT code, r²SCAN DFPT Γ-point phonons, permittivity and Born charges with their ground state (8 atoms, 300 k-points, further k-points of its own for the field's response): 36 s on 16 vCPUs (AMD EPYC).", "pydefect, finite-size charge corrections, 18 runs: 2 to 3 s each on 4 vCPUs, summing to 37 s.", "Its runs, timed or not, include those on the perfect crystal, and the semilocal search for the defect's structures."]}}